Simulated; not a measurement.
{"film": "amorphous In–Ga–Zn oxide (In:Ga:Zn = 3:1:1)", "defect": "one added H", "series": "Added H atoms in amorphous In–Ga–Zn oxide (In:Ga:Zn = 3:1:1), from site to site", "method": "Plane-wave PAW DFT in our DFT code, at the one k-point (¼, ¼, ¼) and at the film's own fixed lattice. r²SCAN found the structures, with the middle of a smooth cutoff at 330 eV in the searches and then at 540 eV. HSE06, DD-PBE0 and HISS are single points at those structures, at 510 eV. DD-PBE0 has 1/ε∞ = 0.26 of exact exchange, by the film's calculated ε∞, and HISS is a double range-separated hybrid. An even number of electrons was relaxed without spin, and then tested for a lower magnetic state in r²SCAN, but in the hybrids only at saddles with a narrow gap. \"HSE06, relaxed\" is no single point, but has each structure converged again in HSE06. At each charge DFT relaxed starting structures about the site, and for a full shell that stayed there a learned potential proposed more. The lowest form at the site was taken, which needn't be the lowest in the cell. Where hops were searched, it then settled, step by step, into any lower minimum that it reaches with its electrons kept, either over less than 0.2 eV or, if that minimum is no hop away, by a way no higher than its lowest hop. Values are for the settled form unless they say otherwise. H was searched throughout one sphere, of radius 3.5 Å about an O, so its forms lie at different places. At +1 it's a hydroxyl. At −1 it was searched as H⁻ on metal, and separately as a hydroxyl beside two electrons that metals trap within 4.2 Å of the H, and a level takes the lower of those in each method unless it says otherwise. That second search mostly began by drawing two metals together as the O between them made way. It had no learned potential, hops or settling, so how fast its form arises is unknown, and charge 0 wasn't started from it. A hop moves an O or H by over 1.5 Å to another site, or changes what an H is bonded to. It keeps any trapped electrons at every minimum and saddle on its way, and in r²SCAN has a barrier back of at least 0.15 eV. Its barrier is r²SCAN's highest saddle over the start, with no zero-point energy or correction for images. Where it has several, those within 0.1 eV of that one were tested too, and some lower ones, as where its prefactor is large. Its rate adds the waiting time over any of them that lengthens the wait by a quarter or more in some method. An untested one may still be the slowest. A rate is along that one way, and counts no time in any minimum but the start. A hop's end may fall further. A single hop may be undone, so these aren't the activation energies of diffusion. Climbing-image nudged elastic bands (NEBs) ran towards the likeliest neighbouring minima. A saddle was sought at each hump, and any that converged was relaxed down both sides, until saddles, or NEBs with no hump, joined the two ends, or a few rounds had run. The lowest hops found are given, with each sort of end in turn. Rates are from harmonic transition-state theory with quantum modes and no thermal expansion, times Skodje and Truhlar's tunnelling factor for a parabolic barrier. A prefactor is one saddle's rate divided by exp(−barrier/kT), so it includes the zero-point energy, which the barrier leaves out. Every method's rate has r²SCAN's prefactor, in which any other mode within 15 cm⁻¹ of zero counts as 15. The modes are the whole cell's, at the lower cutoff. Structures and charges are r²SCAN's. In, Ga and Zn count as bonded to O within 2.65, 2.35 and 2.5 Å, and to H within 2.45, 2.2 and 2.25. A bond to O is broken or made if it passes that by 0.15 Å on both sides. Coordinates are in Å from the O, the vacant site, the H or the middle of two H.", "film's_making": "The film is modelled by 8 cubic, periodic and stoichiometric cells of 168 atoms, with no surface and no hydrogen of their own. A learned potential cooled each from a melt, at 10 K/ps from 1,900 to 700 K, at no pressure. r²SCAN relaxed the cells to zero pressure, though a cube keeps a shear stress of about 1 GPa, and aged them: it put a vacancy (neutral, and +2) or a proton at each O, or a hydride beside each metal atom, relaxed, undid that and relaxed again, and kept any form that was over 0.04 eV lower with no O–O or metal–metal bond. A wider search can still find lower ones. A sputtered or ALD film isn't made so, and its structure may differ.", "known_errors": "At 34 sites r²SCAN's search was repeated with twice the effort and another seed. Of their 50 lowest barriers, 37 stayed within 0.05 eV. The rest moved by a median of 24%, and three several-fold, mostly as the defect began in another form. At the full cutoff and with opposite finite differences, 12 hops' r²SCAN prefactors moved by 0.08 of a decade (root mean square; 20%), but the harmonic approximation itself wasn't tested. Converged again in cells eight times as large, in r²SCAN at the lower cutoff, 61 barriers moved by 0.10 eV (root mean square; 12% of their mean), and most where the defect rearranges the film widely. Nine more had saddles whose filled level lay over r²SCAN's conduction edge or within 0.3 eV of it, and at least four of those ionised. Even with their electrons kept at the defect, the nine fell by 25% on average (17% in HSE06 at those structures), and two by over 75%. At the same structures, 31 r²SCAN barriers differed in VASP by 0.05 eV (root mean square; 6%). Against the RPA at the same structures, 36 barriers of defects with H were on average 12% lower in r²SCAN, and 7 to 8% in HSE06 and DD-PBE0, while HISS's scattered by 12%. For 24 of bare vacancies, the root mean square difference was 5% in HSE06 and DD-PBE0, 10% in r²SCAN and 14% in HISS. ", "lab_check": "We found no measurement of single hops in a film, or of H⁻'s, so only H⁺'s long-range diffusion was tested. For H⁺ in crystalline In₂O₃, HSE06's diffusivity at 450 °C was 6 times the measured one, within our bar of 30 times, but its activation energy was 44% (0.21 eV) too high, which misses our bar of 25%. In amorphous InGaZnO₄, HSE06's diffusivity (a geometric mean of eight cells) was off from four measured ones by a factor of 12 (from the logarithms' root mean square), within the bar of 30, being about 12 times too low at 100 °C and 19 times too high at 400. Its activation energy was 54% (0.44 eV) over the slope through those four, which misses the bar of 25%, and the other methods' were 46 to 68% over. The search was widened after the first comparison, in which HSE06 had a factor of 14 and 61%. The four are from one study, by way of a later paper's figure, of films rich in H whose ratio we took to be 1:1:1, and don't lie on one line: deuterium's slope up to 200 °C is 0.89 eV, and H's from 300 °C is 1.29. In crystalline ZnO, where we set no bar as measured slopes disagree, HSE06's diffusivity at 300 °C was about 85 times two measured ones, which traps may lower. Models of films' anneals and transistors' drift that were built on like calculations have missed their tests against measurements.", "cell": {"atoms": "In42 Ga14 Zn14 O98", "side_Å": 12.91, "film's_density_g/cm³": 6.27}, "site": "cell 2, site 106, an O that was chosen at random, apart from its cell's others", "charges": [{"charge": "+1", "start": {"hydrogen_is": "a hydroxyl", "hydrogen": [{"nearest_O_Å": 0.975, "next_O_Å": 2.18, "between_those_O_Å": 2.78, "nearest_O's_metals": "In at 2.13 Å (6 O), In at 2.18 Å (6 O), In at 2.25 Å (6 O)", "Bader_charge_e": 0.59}]}, "search": "19 relaxations at neighbouring places, 26 NEBs and 31 saddles", "hops": [{"hop": "the proton moves to another O", "saddles_on_the_way": 1, "H_moves_Å": [1.11], "film's_change": {"furthest_move": "O by 0.45 Å", "bonds_broken": "1 Zn–O"}, "saddle": {"its_unstable_mode_moves_most": "H", "hydrogen": [{"nearest_O_Å": 1.211, "next_O_Å": 1.25, "between_those_O_Å": 2.37, "nearest_O's_metals": "In at 2.11 Å (6 O), In at 2.12 Å (6 O), In at 2.18 Å (6 O)", "Bader_charge_e": 0.6}], "atoms_within_3.5_Å_of_the_moving_H_xyz": "H 0.00 0.00 0.00; O 0.61 0.12 -1.04; O -0.12 -0.60 1.09; In 1.94 -0.88 0.25; O -2.21 0.27 -1.05; In -0.81 -0.85 -2.28; Zn -0.84 -2.39 0.51; O 2.20 1.25 1.17; In -0.96 0.59 2.74; O 0.15 2.97 -0.49; In 0.87 1.97 -2.16; O -2.47 1.25 1.50; Ga 1.29 2.81 0.99; O -1.04 -2.81 -1.37; In -1.73 2.79 0.41; Ga -3.32 -0.69 0.06; O -1.00 1.10 -3.07", "imaginary_wavenumber_cm⁻¹": 1081}, "end": {"hydrogen_is": "a hydroxyl", "hydrogen": [{"nearest_O_Å": 0.98, "next_O_Å": 2.05, "between_those_O_Å": 2.95, "nearest_O's_metals": "Zn at 2.14 Å (4 O), In at 2.27 Å (6 O), In at 2.29 Å (6 O)", "Bader_charge_e": 0.59}]}, "end_over_the_start_eV": {"r²SCAN": 0.03, "HSE06": 0.07, "DD-PBE0": 0.07, "HISS": 0.11, "HSE06, relaxed": 0.07}, "barrier_eV": {"r²SCAN": 0.39, "HSE06": 0.42, "DD-PBE0": 0.43, "HISS": 0.5, "HSE06, relaxed": 0.42}, "barrier's_range_across_methods": {"eV": 0.11, "percent_of_their_mean": 25}, "zero-point_change_eV": -0.13, "rates": {"100 °C": {"prefactor_THz": 850.0, "log10_of_the_rate_per_second": {"r²SCAN": 9.6, "HSE06": 9.3, "DD-PBE0": 9.2, "HISS": 8.1, "HSE06, relaxed": 9.3}, "range_in_decades": 1.5, "H's_rate_over_D's": 5.5}, "250 °C": {"prefactor_THz": 200.0, "log10_of_the_rate_per_second": {"r²SCAN": 10.5, "HSE06": 10.3, "DD-PBE0": 10.2, "HISS": 9.5, "HSE06, relaxed": 10.3}, "range_in_decades": 1.0, "H's_rate_over_D's": 3.2}, "400 °C": {"prefactor_THz": 98.0, "log10_of_the_rate_per_second": {"r²SCAN": 11.0, "HSE06": 10.9, "DD-PBE0": 10.8, "HISS": 10.2, "HSE06, relaxed": 10.8}, "range_in_decades": 0.8, "H's_rate_over_D's": 2.5}}}, {"hop": "the proton moves to another O", "saddles_on_the_way": 1, "H_moves_Å": [1.88], "film's_change": {"furthest_move": "Ga by 0.47 Å"}, "saddle": {"its_unstable_mode_moves_most": "H", "hydrogen": [{"nearest_O_Å": 1.217, "next_O_Å": 1.26, "between_those_O_Å": 2.4, "nearest_O's_metals": "Ga at 1.88 Å (4 O), Ga at 2.13 Å (5 O), In at 2.30 Å (6 O)", "Bader_charge_e": 0.6}], "atoms_within_3.5_Å_of_the_moving_H_xyz": "H 0.00 0.00 0.00; O -1.20 -0.06 -0.20; O 1.20 -0.21 -0.34; In -0.01 -1.32 -1.71; O -0.29 0.67 -2.39; O 0.69 -1.31 2.16; In 1.66 1.59 -1.45; O 0.91 2.60 0.21; Ga -2.44 -1.00 0.85; O -1.67 0.84 2.19; In -0.95 2.47 1.18; Ga -2.04 1.19 -1.70; In 2.51 -1.21 0.97; Zn -0.09 -2.86 1.21; O -0.27 -3.20 -0.68; O -1.77 2.84 -0.77; In -0.18 0.18 3.47", "imaginary_wavenumber_cm⁻¹": 1137}, "end": {"hydrogen_is": "a hydroxyl", "hydrogen": [{"nearest_O_Å": 0.992, "next_O_Å": 1.68, "between_those_O_Å": 2.56, "nearest_O's_metals": "Ga at 1.89 Å (4 O), In at 2.24 Å (6 O)", "Bader_charge_e": 0.62}]}, "end_over_the_start_eV": {"r²SCAN": 0.05, "HSE06": 0.05, "DD-PBE0": 0.06, "HISS": 0.07, "HSE06, relaxed": 0.06}, "barrier_eV": {"r²SCAN": 0.47, "HSE06": 0.52, "DD-PBE0": 0.53, "HISS": 0.63, "HSE06, relaxed": 0.53}, "barrier's_range_across_methods": {"eV": 0.17, "percent_of_their_mean": 31}, "zero-point_change_eV": -0.14, "rates": {"100 °C": {"prefactor_THz": 890.0, "log10_of_the_rate_per_second": {"r²SCAN": 8.6, "HSE06": 7.9, "DD-PBE0": 7.7, "HISS": 6.4, "HSE06, relaxed": 7.9}, "range_in_decades": 2.2, "H's_rate_over_D's": 6.1}, "250 °C": {"prefactor_THz": 190.0, "log10_of_the_rate_per_second": {"r²SCAN": 9.8, "HSE06": 9.2, "DD-PBE0": 9.1, "HISS": 8.2, "HSE06, relaxed": 9.2}, "range_in_decades": 1.6, "H's_rate_over_D's": 3.3}, "400 °C": {"prefactor_THz": 90.0, "log10_of_the_rate_per_second": {"r²SCAN": 10.4, "HSE06": 10.0, "DD-PBE0": 10.0, "HISS": 9.2, "HSE06, relaxed": 10.0}, "range_in_decades": 1.2, "H's_rate_over_D's": 2.6}}}, {"hop": "the proton moves to another O", "saddles_on_the_way": 2, "at_the_highest": "H turns on its O", "H_moves_Å": [3.34], "film's_change": {"furthest_move": "O by 0.49 Å"}, "saddle": {"its_unstable_mode_moves_most": "H", "hydrogen": [{"nearest_O_Å": 0.973, "next_O_Å": 2.15, "between_those_O_Å": 3.03, "nearest_O's_metals": "In at 2.15 Å (6 O), In at 2.25 Å (6 O), In at 2.28 Å (6 O)", "Bader_charge_e": 0.57}], "atoms_within_3.5_Å_of_the_moving_H_xyz": "H 0.00 0.00 0.00; O -0.75 -0.55 -0.28; O 1.32 1.67 -0.29; In 0.08 -1.76 1.29; In -0.86 1.42 -1.43; O 0.45 0.47 2.10; O 1.93 -1.18 0.33; In 2.12 -0.08 -1.53; O -1.55 2.21 0.36; Ga -0.42 2.04 1.85; O 0.55 0.68 -2.70; In 2.51 0.78 1.35; In -2.49 -1.52 -1.34; O -1.77 -1.66 2.35; O -2.67 0.41 -2.18", "imaginary_wavenumber_cm⁻¹": 462}, "end": {"hydrogen_is": "a hydroxyl", "hydrogen": [{"nearest_O_Å": 0.996, "next_O_Å": 1.71, "between_those_O_Å": 2.67, "nearest_O's_metals": "In at 2.15 Å (5 O), In at 2.17 Å (6 O), In at 2.23 Å (6 O)", "Bader_charge_e": 0.61}]}, "end_over_the_start_eV": {"r²SCAN": 0.15, "HSE06": 0.13, "DD-PBE0": 0.13, "HISS": 0.12, "HSE06, relaxed": 0.12}, "barrier_eV": {"r²SCAN": 1.02, "HSE06": 1.07, "DD-PBE0": 1.08, "HISS": 1.16, "HSE06, relaxed": 1.06}, "barrier's_range_across_methods": {"eV": 0.15, "percent_of_their_mean": 14}, "zero-point_change_eV": -0.07, "rates": {"100 °C": {"prefactor_THz": 140.0, "log10_of_the_rate_per_second": {"r²SCAN": 0.4, "HSE06": -0.3, "DD-PBE0": -0.4, "HISS": -1.6, "HSE06, relaxed": -0.2}, "range_in_decades": 2.0, "H's_rate_over_D's": 1.5}, "250 °C": {"prefactor_THz": 100.0, "log10_of_the_rate_per_second": {"r²SCAN": 4.2, "HSE06": 3.7, "DD-PBE0": 3.7, "HISS": 2.8, "HSE06, relaxed": 3.8}, "range_in_decades": 1.4, "H's_rate_over_D's": 1.4}, "400 °C": {"prefactor_THz": 92.0, "log10_of_the_rate_per_second": {"r²SCAN": 6.4, "HSE06": 6.0, "DD-PBE0": 5.9, "HISS": 5.2, "HSE06, relaxed": 6.0}, "range_in_decades": 1.1, "H's_rate_over_D's": 1.4}}}]}, {"charge": "−1", "start": {"hydrogen_is": "H on metal", "hydrogen": [{"nearest_O_Å": 2.723, "its_metals": "In at 1.96 Å (5 O), In at 2.03 Å (5 O)", "Bader_charge_e": -0.49}]}, "search": "58 relaxations at neighbouring places, 19 NEBs and 24 saddles", "ionising": "It can give electrons to the conduction band, as it becomes a hydroxyl. In r²SCAN the lowest such way found has its top 1.04 eV over the start. That is only an upper bound, and has no rate, since the band lies well over its true edge at this k-point. That way is lower than any hop that was found at this charge, so in r²SCAN it would probably ionise first.", "hops": [{"hop": "H moves among the metals", "saddles_on_the_way": 3, "H_moves_Å": [3.57], "film's_change": {"furthest_move": "O by 2.19 Å", "move_over_0.5_Å": "4 O and 2 In", "bonds_broken": "2 In–O", "bonds_made": "6 In–O and 1 Ga–O"}, "saddle": {"its_unstable_mode_moves_most": "H", "hydrogen": [{"nearest_O_Å": 2.288, "its_metals": "In at 1.92 Å (5 O), In at 1.93 Å (5 O), In at 2.20 Å (6 O)", "Bader_charge_e": -0.41}], "atoms_within_3.5_Å_of_the_moving_H_xyz": "H 0.00 0.00 0.00; In 1.73 0.30 0.78; In 0.29 -0.03 -1.91; In -1.17 1.63 0.90; O 0.13 2.19 -0.66; O 1.54 -1.52 -0.83; O -1.31 -0.19 1.96; O -1.50 -1.88 -0.44; O 1.02 2.01 1.96; In 0.06 -3.15 -0.16; O 1.65 -0.80 2.60; O -3.14 0.68 0.07; In -2.86 -1.18 1.02; O 3.21 0.60 -0.67; O -1.23 1.23 -3.00", "imaginary_wavenumber_cm⁻¹": 49}, "end": {"hydrogen_is": "H on metal", "hydrogen": [{"nearest_O_Å": 2.283, "its_metals": "In at 1.84 Å (5 O), In at 2.13 Å (6 O), In at 2.43 Å (5 O)", "Bader_charge_e": -0.47}]}, "end_over_the_start_eV": {"r²SCAN": 1.0, "HSE06": 0.94, "DD-PBE0": 0.93, "HISS": 0.91, "HSE06, relaxed": 0.96}, "barrier_eV": {"r²SCAN": 1.82, "HSE06": 1.84, "DD-PBE0": 1.84, "HISS": 1.95}, "barrier's_range_across_methods": {"eV": 0.13, "percent_of_their_mean": 7}, "zero-point_change_eV": 0.04, "rates": {"100 °C": {"prefactor_THz": 1.3, "log10_of_the_rate_per_second": {"r²SCAN": -12.4, "HSE06": -12.7, "DD-PBE0": -12.7, "HISS": -14.2}, "range_in_decades": 1.8, "H's_rate_over_D's": 0.8}, "250 °C": {"prefactor_THz": 1.7, "log10_of_the_rate_per_second": {"r²SCAN": -5.3, "HSE06": -5.5, "DD-PBE0": -5.5, "HISS": -6.5}, "range_in_decades": 1.3, "H's_rate_over_D's": 0.9}, "400 °C": {"prefactor_THz": 1.9, "log10_of_the_rate_per_second": {"r²SCAN": -1.3, "HSE06": -1.5, "DD-PBE0": -1.5, "HISS": -2.3}, "range_in_decades": 1.0, "H's_rate_over_D's": 0.9}}, "notes": ["At the saddle, a run in relaxed HSE06 failed."]}]}], "note_on_the_runs": "A run of rough relaxations has up to four, with the time of all and the steps of the longest.", "run_times": ["rough r²SCAN relaxations of a search, in our DFT code, 22 runs (169 atoms): 157 to 538 s each on 8 vCPUs (AMD EPYC, Intel Xeon).", "rough r²SCAN bands, with their saddles and descents, in our DFT code, 45 runs (169 atoms): 129 to 2,298 s each on 8 vCPUs (AMD EPYC, Intel Xeon).", "r²SCAN saddle search and single point, in our DFT code, 5 runs (169 atoms): 313 to 699 s each on 8 vCPUs (AMD EPYC).", "single points in HSE06, DD-PBE0, HISS, with the search for lower states, in our DFT code, 8 runs (169 atoms): 37 to 63 s each on one H200.", "HSE06 saddle search and single point, in our DFT code, 3 runs (169 atoms): 29 to 41 s each on one H200.", "r²SCAN relaxation and single point, in our DFT code, 4 runs (169 atoms): 220 to 305 s each on 8 vCPUs (AMD EPYC).", "HSE06 relaxation and single point, in our DFT code, 4 runs (169 atoms): 21 to 31 s each on one H200.", "the whole cell's rough r²SCAN force constants, by finite differences, in our DFT code, 6 runs (169 atoms): 180 to 216 s each on one H200.", "the whole cell's rough r²SCAN force constants, by finite differences, in our DFT code (169 atoms): 197 s on one H100.", "single points in r²SCAN, HSE06, DD-PBE0, HISS, with the search for lower states, in our DFT code, 2 runs (169 atoms): 47 to 49 s each on one H100."]}